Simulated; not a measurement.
{"material": "amorphous Ti₆₇W₂₄Si₉ oxide", "nominal_atomic_percent": {"O": 69.14, "Si": 2.78, "Ti": 20.68, "W": 7.41}, "how_its_cells_were_made": "The learned potential PET-MAD-S 1.6 cooled 6 melts of about 99 atoms (starting temperature 2700 to 3100 K) at 60 to 68 K/ps, with its pressure corrected to DFT's, to 45% of their starting temperature, and then to 300 K in a few ps. VASP, in r²SCAN+rVV10 without spin, then relaxed each glass's atoms and volume at 0 K. Springs kept the hot anions from pairing. So fast a quench leaves more disorder than a real glass has, and the composition may really crystallise or unmix.", "cell": "Number 5 of 6. One cell's values scatter about the glass's.", "atoms_in_the_cell": {"O": 67, "Si": 3, "Ti": 20, "W": 7}, "structure": {"method": "A learned potential's quench, last relaxed in r²SCAN+rVV10 by our DFT code.", "cubic_cell_side_angstrom": 11.184, "positions_angstrom": {"O": [[11.13, 4.03, 4.04], [11.0, 6.08, 1.95], [7.81, 10.7, 9.23], [3.38, 2.12, 0.96], [2.25, 6.9, 1.81], [9.39, 8.32, 8.32], [8.28, 0.44, 1.96], [5.34, 3.85, 8.15], [8.81, 6.72, 4.29], [9.72, 2.11, 5.34], [6.76, 8.03, 9.46], [6.92, 9.36, 6.92], [9.3, 1.33, 10.71], [7.97, 4.12, 3.87], [11.06, 1.55, 8.49], [0.75, 3.06, 6.35], [4.0, 7.45, 4.07], [3.82, 9.3, 1.81], [5.98, 6.26, 11.08], [8.47, 4.95, 8.85], [10.62, 6.57, 10.21], [6.49, 8.27, 4.47], [7.44, 8.86, 1.98], [10.13, 8.71, 3.0], [8.81, 8.75, 10.89], [5.9, 1.11, 0.94], [4.12, 4.28, 11.14], [4.11, 6.05, 8.66], [1.64, 8.97, 3.72], [4.68, 7.77, 6.69], [2.76, 10.71, 10.94], [10.72, 11.06, 4.33], [4.75, 1.7, 9.75], [7.34, 0.72, 5.36], [4.41, 5.3, 6.04], [6.98, 6.2, 6.19], [10.15, 2.55, 2.07], [1.86, 0.11, 2.49], [6.42, 3.9, 1.7], [10.74, 10.7, 1.41], [0.11, 4.15, 8.71], [2.25, 5.77, 10.78], [3.77, 7.86, 10.71], [4.73, 10.37, 5.75], [9.79, 4.66, 6.15], [0.62, 8.31, 0.16], [9.44, 11.04, 7.11], [8.41, 9.85, 4.64], [9.02, 4.25, 0.12], [5.92, 9.62, 0.23], [10.54, 10.41, 9.62], [7.27, 3.54, 6.47], [6.65, 3.53, 10.34], [1.74, 3.78, 2.02], [5.92, 10.72, 3.32], [4.5, 9.85, 8.86], [8.31, 2.12, 8.48], [5.12, 1.62, 6.77], [5.66, 2.89, 4.05], [2.37, 9.31, 6.97], [2.49, 1.36, 7.85], [0.66, 1.52, 0.4], [0.33, 4.5, 0.14], [5.84, 5.57, 3.72], [2.97, 3.81, 7.67], [2.02, 2.89, 9.87], [8.07, 6.49, 1.08]], "Si": [[4.2, 4.87, 7.55], [10.62, 3.45, 5.46], [6.44, 4.12, 3.32]], "Ti": [[6.58, 10.75, 1.71], [7.35, 4.88, 0.41], [9.23, 0.35, 5.41], [5.49, 6.6, 5.23], [4.12, 2.21, 8.12], [0.03, 4.13, 2.25], [8.3, 5.29, 5.29], [6.36, 2.24, 5.61], [7.34, 3.61, 8.41], [10.05, 4.82, 9.86], [0.16, 10.01, 3.1], [4.25, 9.53, 10.69], [6.47, 10.0, 4.97], [2.26, 3.84, 0.18], [4.26, 6.08, 10.44], [8.42, 8.31, 3.56], [10.35, 8.73, 10.02], [7.27, 7.92, 0.35], [5.3, 2.56, 0.05], [9.38, 0.61, 8.79]], "W": [[9.79, 1.03, 1.17], [4.07, 9.36, 7.11], [2.17, 0.78, 0.91], [0.76, 6.52, 0.47], [1.17, 2.68, 8.12], [7.76, 9.09, 8.45], [2.98, 8.17, 2.85]]}}, "density": {"method": "The volume that VASP's r²SCAN+rVV10 gave after the learned potential's quench.", "known_error": "It was 4% from the measured density (root mean square) in 45 oxide glasses and dense films.", "g_per_cm3": 4.04}, "thermal_conductivity": {"method": "Calculated by the harmonic theory of Allen and Feldman, in r²SCAN+rVV10 without spin, by our plane-wave PAW DFT code. That relaxed the cell's atoms again at its volume, to 0.003 eV/Å, and found its force constants by perturbation theory, at 500 eV and Γ. They were interpolated to 4×4×4 wavevectors, with the long-ranged forces of the Born charges. A mode's diffusivity sums its couplings to the others by the heat flux, and we gave that sum's delta function a Gaussian's standard deviation of 1.2 meV, which is four spacings of the lower half of the modes. The modes have Bose–Einstein statistics, and the structure is frozen at every temperature. Anharmonicity, the long free paths of sound waves, any electrons' heat and a film's interfaces are left out.", "known_error": "It usually reads low, and it failed its check on films. For about 55 bulk oxide glasses at room temperature, it gave a median 0.8 of the measured value, and 0.65 to 1.1 for eight in ten. About a quarter of those were measured as diffusivities, which we multiplied by our own heat capacities. For 19 oxide and nitride films the median was 0.8 too, but that range was 0.5 to 1.6, and it predicted the changes between one laboratory's films no better than assuming none. In–Zn and In–Ga–Zn oxides read 0.45 to 0.75, and no oxide of Hf or Zr could be checked. Other temperatures are nearly unchecked, and the cold values can be much lower still, as Si₃N₄'s was at 100 K.", "at_300_k_w_per_m_k": 0.703, "along_x_y_and_z_at_300_k_w_per_m_k": [0.692, 0.721, 0.696], "by_temperature_w_per_m_k": {"100 K": 0.358, "150 K": 0.487, "200 K": 0.58, "250 K": 0.65, "300 K": 0.703, "400 K": 0.774, "500 K": 0.818, "600 K": 0.845}}, "dielectric_response": {"method": "Perturbation theory in r²SCAN+rVV10 by our DFT code, on a shifted 2×2×2 mesh, with the ions' part from the harmonic modes at Γ. One soft mode can dominate that part in a cell.", "known_error": "These weren't themselves checked against measurements. In 356 oxide cells both constants were a median 2% above those of a method in VASP, whose static constant erred by about 25% against measured oxides. That one was 1.6 to 1.8 times too high for five of nine films with much La or Zr, and only 0.4 to 0.6 of the four highest measured constants, those of Nb₂O₅, SrTa₂O₆, LaLuO₃ and a bismuth borate.", "electronic_dielectric_constant": 4.0, "static_dielectric_constant": 14.5, "mean_born_charges_e": {"O": -2.23, "Si": 4.07, "Ti": 5.04, "W": 5.21}}, "run_times": ["r²SCAN+rVV10 relaxation, perturbation theory with a field and Allen–Feldman sums in our DFT code (97 atoms): 481 s on 16 vCPUs (AMD EPYC)."]}